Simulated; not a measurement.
{"series": "Al(Me-amd)(C2H5)* (Me-amd is N,N'-dimethylacetamidinate, C4H9N2), on the clean faces of conductors", "what_changes": "the face", "about": "These values are gathered from the members' own records, and the series may have further members that aren't given here. A pair of members is compared in the methods that have both. The methods disagree on it if two put it in opposite orders, each by more than any stated margin, and it's otherwise too close to tell if one is within that margin. Signs are counted likewise. A percentage is null where the mean size is within the margin. Agreement between methods doesn't show that they're right.", "quantities": [{"quantity": "the energy of Al(solid) + 6 CH4(g) + 2 NH3(g) → Al(Me-amd)(C2H5)* + 8 H2(g), in eV", "methods_and_checks": ["Plane-wave PAW DFT. rev-vdW-DF2 made the structures and vibrations, from starts that learned potentials proposed, and r²SCAN+rVV10, optB88-vdW and RPBE are single points on those structures. optB88-vdW is close kin to rev-vdW-DF2, so their agreement shows little, and RPBE has no dispersion, so it binds large fragments too weakly. A star marks what is adsorbed. Each fragment is alone in its cell on a clean face, where a film that grows is crowded and rough. Energies are electronic, with no zero-point energy unless they say so. Against 9 binding energies of H, O and small molecules on Ru, Rh and Ir, derived from measurements, the mean absolute error was 0.33 eV (29% of the mean size) in rev-vdW-DF2, 0.49 (43%) in r²SCAN+rVV10, 0.33 (29%) in optB88-vdW and 0.29 (25%) in RPBE. In rev-vdW-DF2, all of them were too strong. RPBE's error is mostly that of NH₃ and two alkanes, which it binds too weakly or not at all. In rev-vdW-DF2, 7 differences between them of over 0.2 eV (0.61 on average) were 25% off, and 100% had the right sign. So rev-vdW-DF2 missed our pass mark (0.2 eV and 25%, with differences under 50% off and 85% right in sign). Trends between faces are barely tested. No measured case had a halogen, a precursor or a large ligand, or was on Mo or a compound. In all 26 whole reactions that were checked against tabulated enthalpies (of metal halides, carbonyls and RuO₄), all four methods put the way from the gaseous precursor to the film too far uphill, by a mean 1.6 to 1.9 eV a molecule (47% to 57% of the mean size). Their spread doesn't show this error, and how it's shared among the steps is unknown."], "members": [{"member": "Al₃Sc(111)", "rev-vdW-DF2": 3.48, "r²SCAN+rVV10": 4.16, "optB88-vdW": 3.15, "RPBE": 5.89}, {"member": "CoAl(110)", "rev-vdW-DF2": 2.81, "r²SCAN+rVV10": 3.31, "optB88-vdW": 2.52, "RPBE": 5.51}, {"member": "IrAl(110)", "rev-vdW-DF2": 2.5, "r²SCAN+rVV10": 2.88, "optB88-vdW": 2.26, "RPBE": 5.35}, {"member": "NiAl(100)", "rev-vdW-DF2": 1.88, "r²SCAN+rVV10": 2.45, "optB88-vdW": 1.51, "RPBE": 4.7}, {"member": "NiAl(110)", "rev-vdW-DF2": 3.18, "r²SCAN+rVV10": 3.75, "optB88-vdW": 2.84, "RPBE": 5.71}, {"member": "Ni₂Al₃(10-11)", "rev-vdW-DF2": 2.54, "r²SCAN+rVV10": 3.18, "optB88-vdW": 2.14, "RPBE": 5.17}, {"member": "RhAl(110)", "rev-vdW-DF2": 2.77, "r²SCAN+rVV10": 3.35, "optB88-vdW": 2.41, "RPBE": 5.33}, {"member": "RuAl(100)", "rev-vdW-DF2": 3.49, "r²SCAN+rVV10": 4.44, "optB88-vdW": 3.04, "RPBE": 6.05}, {"member": "RuAl(110)", "rev-vdW-DF2": 2.61, "r²SCAN+rVV10": 3.1, "optB88-vdW": 2.31, "RPBE": 5.4}, {"member": "η₂-CuAl(001)", "rev-vdW-DF2": 2.64, "r²SCAN+rVV10": 3.28, "optB88-vdW": 2.2, "RPBE": 5.36}, {"member": "θ-CuAl₂(001)", "rev-vdW-DF2": 3.27, "r²SCAN+rVV10": 3.96, "optB88-vdW": 2.87, "RPBE": 5.83}, {"member": "θ-CuAl₂(101)", "rev-vdW-DF2": 3.49, "r²SCAN+rVV10": 3.93, "optB88-vdW": 3.17, "RPBE": 5.9}], "agreement": {"margin": 0.05, "all methods but RPBE": {"on_each_member's_sign": {"agree": 12, "disagree": 0}, "on_each_pair's_order": {"agree": 54, "disagree": 6, "too_close_to_tell": 6}}, "all methods": {"on_each_member's_sign": {"agree": 12, "disagree": 0}, "on_each_pair's_order": {"agree": 51, "disagree": 7, "too_close_to_tell": 8}}, "r²SCAN+rVV10 against rev-vdW-DF2": {"on_each_member's_sign": {"agree": 12, "disagree": 0}, "on_each_pair's_order": {"agree": 57, "disagree": 1, "too_close_to_tell": 8}, "mean_difference": 0.594, "mean_absolute_difference_as_percent_of_the_mean_size": 20.6, "mean_absolute_difference_in_changes_between_members_as_percent_of_their_mean_size": 28.2}, "optB88-vdW against rev-vdW-DF2": {"on_each_member's_sign": {"agree": 12, "disagree": 0}, "on_each_pair's_order": {"agree": 57, "disagree": 1, "too_close_to_tell": 8}, "mean_difference": -0.353, "mean_absolute_difference_as_percent_of_the_mean_size": 12.2, "mean_absolute_difference_in_changes_between_members_as_percent_of_their_mean_size": 12.8}, "RPBE against rev-vdW-DF2": {"on_each_member's_sign": {"agree": 12, "disagree": 0}, "on_each_pair's_order": {"agree": 55, "disagree": 1, "too_close_to_tell": 10}, "mean_difference": 2.63, "mean_absolute_difference_as_percent_of_the_mean_size": 91.0, "mean_absolute_difference_in_changes_between_members_as_percent_of_their_mean_size": 30.5}}}]}